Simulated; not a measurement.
{"material": "amorphous SiO₂/largely crystalline HfO₂ with an oxide layer of 75% In and 25% Mg", "family": "dipole layers between amorphous silica and largely crystalline hafnia", "design": {"dopant": "Mg", "codopant": "In", "share": 75}, "added_cations_1e14_per_cm2": {"In": 5.44, "Mg": 1.81}, "method": "Learned potentials made this structure. NEP89 quenched the two films, and PET-MAD relaxed them, and then, with every mass set to 25 u, melted the middle of the stack at 5000 K, held it at 3200 K for 4.5 ps, cooled it to 1400 K in 9 ps and then to 100 K, and relaxed it. r²SCAN at 500 eV (PAW, Γ point, dipole correction) then relaxed it for up to 12 steps, towards 0.12 eV/Å. Atoms tagged 0 stayed where the potentials put them, and those tagged 2 moved as one body. The undoped stacks' and crystalline oxides' values were calculated beforehand in the DFT code, with the same PAW files. A threshold shift is the vacuum step of a blank, which is the same stack with a layer of HfO₂, less this stack's.", "check_against_measurements": "This method missed its check: for six elements, differences between mean shifts were 0.32 V off, where 0.25 was allowed and predicting no change gives 0.44. That supports a large change's direction, and not its size. The other quantities are unchecked. No measured shift was compared for In.", "limits": "There is no silicon channel, gate metal or fixed charge, and the layer was put at the interface by hand. The potentials have no explicit long-range electrostatics. PET-MAD's energies favour large dipoles more than r²SCAN's do, so it probably exaggerates differences between layers. The slab's free faces can set its gap. The melt's height is fixed by an assumed volume for each oxide, which the added thickness mostly repeats.", "note": "This is one small glass. Its step scatters from glass to glass by 0.6 to 1.2 V, depending on the layer, so only the mean of many is a prediction. A state's shares are as the DFT code divides it among the atoms, and another division would give other shares.", "zero_of_the_shifts": "The blank only adds HfO₂ to HfO₂, which should shift nothing, yet its vacuum step lies 0.26 ± 0.05 V from that of the stack with no layer, for an unknown cause. So the zero of these shifts is unsure by about that much, and those from the blank were mostly more negative than the measured ones.", "threshold_shift_of_all_cells_V": {"mean": -0.276, "standard_error": 0.065, "cells": 128, "mean_from_the_stack_with_no_layer": -0.012}, "r2SCAN": {"vacuum_step_hafnia_less_silica_eV": -1.583, "slab_gap_eV": 2.77, "highest_filled_state_shares": {"O": 0.95, "Si": 0.0, "Hf": 0.04, "In": 0.0, "Mg": 0.0}, "lowest_empty_state_shares": {"O": 0.52, "Si": 0.03, "Hf": 0.04, "In": 0.41, "Mg": 0.01}, "threshold_shift_V": -0.239, "largest_force_left_eV_per_angstrom": 0.098, "dopants": {"In": {"effective_coordination_number": 4.31, "oxygen_bond_angstrom": 2.116, "share_of_its_oxygens_on_Si": 0.47, "share_of_its_oxygens_on_Hf": 0.53}, "Mg": {"effective_coordination_number": 4.71, "oxygen_bond_angstrom": 2.081, "share_of_its_oxygens_on_Si": 0.2, "share_of_its_oxygens_on_Hf": 0.7}}, "Si_O_Si_bridges": 41, "oxygens_on_one_Si": 14, "O_O_bonds": 0}, "structure_from_the_learned_potentials": {"cell_angstrom": [10.5, 10.5, 29.0], "elements": "O O Si O O O O O O Si Si Si Si O O Si O Si O O O Si Si O O Si O O Si O O O O Si O Si Si O O Si O O O O O O O O Si O O O Si O O O O Si Si Si Si O Si Si O O O O O Si O O Hf O O Hf O Hf Hf O O O Hf Hf O O Hf O Hf O Hf O O O Hf O Hf O O O O O Hf O O O O O O O O O O O O O O O O Hf O O Hf Hf O O O Hf O O Hf Hf O O O Hf O O Hf Hf O Hf Hf Hf In In O O Mg O O In In O O O Mg O In O In O O", "tags": "1100100101001000111011101110101010011110011010010110010101100001001110102121212121212111222222121111122122221112111121111112112222112222122121221111111111111111111", "positions_angstrom": [[1.984, 1.928, 10.221], [4.337, 8.815, 9.981], [0.344, 5.976, 6.355], [9.718, 9.804, 5.544], [6.654, 2.274, 10.187], [4.152, 6.838, 8.042], [7.251, 0.693, 5.428], [5.936, 4.726, 10.483], [0.529, 8.757, 7.662], [6.798, 0.854, 10.966], [0.458, 9.596, 9.034], [3.5, 6.407, 6.615], [5.07, 6.895, 12.24], [6.832, 5.11, 6.905], [0.654, 3.058, 8.087], [5.507, 4.121, 6.773], [6.887, 10.186, 9.892], [9.132, 9.046, 14.458], [7.993, 5.737, 9.297], [6.113, 8.684, 8.048], [0.229, 0.594, 12.28], [5.484, 3.353, 9.832], [7.257, 5.578, 10.747], [4.323, 5.068, 6.158], [10.088, 10.273, 15.124], [3.014, 8.49, 10.881], [4.522, 6.561, 18.078], [5.189, 3.599, 8.282], [0.615, 2.091, 9.39], [5.562, 2.706, 5.902], [6.522, 6.89, 11.407], [8.28, 10.356, 7.631], [8.164, 0.658, 11.809], [6.818, 10.139, 8.314], [4.544, 0.043, 5.512], [2.857, 4.456, 16.795], [3.831, 9.154, 13.589], [5.455, 0.691, 11.849], [9.779, 9.573, 10.225], [5.759, 1.071, 6.065], [3.595, 9.379, 7.662], [8.072, 4.988, 14.519], [4.156, 3.042, 10.628], [9.48, 6.137, 7.285], [1.418, 4.64, 17.508], [8.721, 3.647, 7.635], [3.735, 7.748, 5.653], [1.707, 8.828, 9.943], [0.486, 8.895, 6.028], [9.93, 2.613, 10.335], [9.626, 7.846, 15.425], [1.92, 6.02, 6.833], [4.563, 8.34, 8.466], [8.24, 4.732, 11.763], [1.916, 9.595, 5.583], [3.599, 7.005, 11.441], [0.292, 7.362, 5.459], [4.608, 1.39, 13.031], [2.712, 2.879, 11.285], [8.717, 0.44, 6.16], [3.476, 9.358, 6.034], [0.119, 4.393, 5.876], [10.071, 3.192, 6.87], [9.512, 10.19, 11.726], [9.642, 1.796, 6.158], [0.574, 0.648, 8.658], [1.833, 4.177, 11.59], [2.9, 9.369, 12.249], [5.131, 5.577, 13.197], [8.234, 5.179, 7.772], [0.014, 2.206, 16.087], [5.866, 0.78, 7.661], [6.527, 6.018, 22.045], [3.908, 3.914, 17.943], [4.778, 7.132, 21.754], [0.08, 8.824, 16.985], [6.526, 4.645, 23.518], [4.758, 5.153, 19.358], [1.28, 3.355, 23.146], [6.86, 0.768, 19.912], [3.029, 4.646, 23.516], [6.364, 9.176, 18.727], [8.278, 8.605, 23.141], [5.677, 2.477, 17.351], [1.281, 9.86, 21.559], [3.34, 5.619, 15.777], [8.462, 5.708, 19.134], [10.386, 6.021, 19.862], [3.027, 6.018, 22.043], [3.027, 9.895, 23.517], [10.028, 0.772, 22.041], [10.028, 4.648, 23.518], [3.028, 2.205, 23.572], [6.528, 7.454, 23.57], [1.248, 0.08, 19.452], [1.279, 4.609, 21.562], [6.417, 9.222, 16.693], [7.68, 9.614, 14.965], [2.795, 5.656, 19.927], [9.263, 8.982, 12.847], [4.436, 9.324, 17.119], [8.276, 4.61, 21.563], [8.278, 3.354, 23.145], [8.641, 9.93, 17.429], [10.028, 2.206, 23.57], [3.027, 7.454, 23.568], [4.778, 1.883, 21.755], [10.028, 7.457, 23.569], [9.545, 3.718, 19.383], [9.723, 0.735, 19.891], [5.503, 2.655, 13.551], [8.276, 9.859, 21.557], [0.03, 8.885, 19.091], [3.105, 8.415, 14.809], [7.952, 2.234, 17.514], [0.122, 3.74, 13.761], [8.277, 7.134, 21.754], [4.147, 1.257, 17.814], [8.422, 7.58, 18.663], [8.393, 0.977, 15.964], [3.074, 0.767, 20.046], [6.308, 3.427, 19.081], [8.059, 2.347, 19.484], [6.528, 0.769, 22.045], [5.849, 7.466, 15.945], [8.416, 2.179, 14.394], [10.027, 9.898, 23.511], [1.279, 8.605, 23.142], [4.778, 9.856, 21.56], [1.279, 1.886, 21.755], [8.335, 9.448, 19.388], [1.006, 4.151, 19.456], [4.779, 4.607, 21.56], [6.529, 2.204, 23.571], [6.528, 9.896, 23.516], [4.778, 8.602, 23.144], [2.787, 8.931, 19.305], [8.278, 1.885, 21.754], [3.028, 0.769, 22.046], [3.539, 7.581, 16.597], [1.278, 7.134, 21.753], [4.406, 10.033, 19.094], [10.027, 6.02, 22.046], [4.779, 3.354, 23.143], [6.87, 5.75, 15.923], [2.048, 1.759, 17.004], [5.725, 3.939, 15.969], [4.27, 0.178, 14.066], [7.341, 3.593, 13.38], [2.84, 3.182, 15.71], [6.358, 0.772, 16.336], [10.258, 4.05, 11.741], [9.543, 4.061, 15.619], [1.601, 7.557, 17.259], [5.128, 8.28, 13.115], [1.344, 2.243, 18.918], [1.509, 7.371, 19.402], [6.585, 5.912, 19.94], [0.09, 1.67, 13.964], [3.133, 2.094, 12.703], [4.266, 4.183, 14.355], [8.455, 5.148, 17.226], [1.279, 10.406, 17.384]]}, "structure_after_r2SCAN": {"cell_angstrom": [10.5, 10.5, 29.0], "elements": "O O Si O O O O O O Si Si Si Si O O Si O Si O O O Si Si O O Si O O Si O O O O Si O Si Si O O Si O O O O O O O O Si O O O Si O O O O Si Si Si Si O Si Si O O O O O Si O O Hf O O Hf O Hf Hf O O O Hf Hf O O Hf O Hf O Hf O O O Hf O Hf O O O O O Hf O O O O O O O O O O O O O O O O Hf O O Hf Hf O O O Hf O O Hf Hf O O O Hf O O Hf Hf O Hf Hf Hf In In O O Mg O O In In O O O Mg O In O In O O", "tags": "1100100101001000111011101110101010011110011010010110010101100001001110102121212121212111222222121111122122221112111121111112112222112222122121221111111111111111111", "positions_angstrom": [[1.968, 1.959, 10.211], [4.336, 8.829, 9.971], [0.344, 5.976, 6.355], [9.718, 9.804, 5.544], [6.651, 2.366, 10.19], [4.152, 6.838, 8.042], [7.251, 0.693, 5.428], [5.901, 4.805, 10.489], [0.529, 8.757, 7.662], [6.776, 0.938, 10.95], [0.458, 9.596, 9.034], [3.5, 6.407, 6.615], [5.048, 7.041, 12.218], [6.832, 5.11, 6.905], [0.654, 3.058, 8.087], [5.507, 4.121, 6.773], [6.838, 10.249, 9.891], [8.816, 9.226, 14.407], [7.95, 5.804, 9.253], [6.113, 8.684, 8.048], [0.188, 0.58, 12.308], [5.466, 3.423, 9.837], [7.21, 5.696, 10.699], [4.323, 5.068, 6.158], [9.791, 10.434, 15.069], [2.998, 8.554, 10.855], [4.205, 6.872, 17.966], [5.189, 3.599, 8.282], [0.594, 2.097, 9.391], [5.562, 2.706, 5.902], [6.466, 7.015, 11.334], [8.28, 10.356, 7.631], [8.161, 0.746, 11.748], [6.818, 10.139, 8.314], [4.544, 0.043, 5.512], [2.57, 4.73, 16.634], [3.786, 9.324, 13.5], [5.442, 0.828, 11.849], [9.772, 9.572, 10.223], [5.759, 1.071, 6.065], [3.595, 9.379, 7.662], [7.961, 5.177, 14.411], [4.123, 3.123, 10.606], [9.48, 6.137, 7.285], [1.1, 4.93, 17.3], [8.721, 3.647, 7.635], [3.735, 7.748, 5.653], [1.689, 8.816, 9.92], [0.486, 8.895, 6.028], [9.924, 2.645, 10.342], [9.205, 8.034, 15.43], [1.92, 6.02, 6.833], [4.563, 8.34, 8.466], [8.218, 4.88, 11.698], [1.916, 9.595, 5.583], [3.545, 7.09, 11.478], [0.292, 7.362, 5.459], [4.556, 1.545, 12.996], [2.669, 2.959, 11.242], [8.717, 0.44, 6.16], [3.476, 9.358, 6.034], [0.119, 4.393, 5.876], [10.071, 3.192, 6.87], [9.461, 10.226, 11.703], [9.642, 1.796, 6.158], [0.574, 0.648, 8.658], [1.803, 4.28, 11.495], [2.896, 9.531, 12.143], [5.158, 5.751, 13.216], [8.234, 5.179, 7.772], [-0.244, 2.407, 15.978], [5.866, 0.78, 7.661], [6.21, 6.379, 21.89], [3.605, 4.216, 17.806], [4.462, 7.492, 21.599], [-0.297, 9.073, 16.932], [6.209, 5.006, 23.362], [4.473, 5.455, 19.21], [0.963, 3.715, 22.99], [6.543, 1.119, 19.749], [2.712, 5.006, 23.361], [6.059, 9.446, 18.671], [7.962, 8.965, 22.986], [5.42, 2.773, 17.23], [0.964, 10.22, 21.403], [3.087, 5.888, 15.634], [8.166, 6.051, 18.961], [10.078, 6.369, 19.703], [2.71, 6.379, 21.887], [2.711, 10.256, 23.362], [9.711, 1.132, 21.886], [9.711, 5.008, 23.362], [2.712, 2.565, 23.416], [6.212, 7.815, 23.415], [0.932, 0.41, 19.313], [0.963, 4.97, 21.406], [6.139, 9.479, 16.617], [7.379, 9.871, 14.857], [2.48, 5.969, 19.769], [9.066, 9.054, 12.818], [4.158, 9.584, 17.011], [7.96, 4.97, 21.407], [7.962, 3.715, 22.989], [8.324, 10.273, 17.352], [9.712, 2.567, 23.414], [2.71, 7.814, 23.412], [4.462, 2.244, 21.599], [9.712, 7.818, 23.414], [9.261, 4.058, 19.263], [9.404, 1.09, 19.74], [5.377, 2.855, 13.505], [7.96, 10.22, 21.402], [-0.288, 9.208, 19.033], [2.97, 8.599, 14.661], [7.68, 2.561, 17.351], [-0.005, 3.885, 13.662], [7.961, 7.494, 21.598], [3.867, 1.55, 17.677], [8.173, 7.917, 18.395], [8.107, 1.244, 15.834], [2.758, 1.104, 19.891], [6.034, 3.763, 18.937], [7.8, 2.667, 19.313], [6.211, 1.129, 21.889], [5.642, 7.713, 15.878], [8.216, 2.343, 14.2], [9.711, 10.258, 23.355], [0.962, 8.965, 22.986], [4.461, 10.217, 21.405], [0.963, 2.246, 21.599], [8.017, 9.761, 19.279], [0.721, 4.491, 19.295], [4.462, 4.968, 21.404], [6.212, 2.565, 23.415], [6.212, 10.256, 23.361], [4.462, 8.963, 22.988], [2.485, 9.244, 19.204], [7.961, 2.246, 21.598], [2.711, 1.129, 21.89], [3.232, 7.846, 16.492], [0.961, 7.495, 21.597], [4.104, 10.337, 18.976], [9.71, 6.38, 21.89], [4.462, 3.714, 22.988], [6.71, 6.035, 15.709], [1.802, 2.005, 16.884], [5.511, 4.232, 15.877], [4.225, 0.323, 14.02], [7.206, 3.808, 13.263], [2.587, 3.437, 15.577], [6.092, 1.048, 16.25], [10.225, 4.204, 11.642], [9.441, 4.32, 15.534], [1.286, 7.86, 17.144], [5.094, 8.442, 13.058], [1.051, 2.584, 18.768], [1.202, 7.7, 19.284], [6.285, 6.272, 19.78], [-0.162, 1.82, 13.854], [3.063, 2.201, 12.665], [4.092, 4.381, 14.265], [8.232, 5.434, 17.095], [0.957, 10.67, 17.28]]}, "run_times": ["melt and quench of 2 cells with the learned potential PET-MAD, 64 runs (163 atoms): 2,043 to 5,865 s each on 4 vCPUs (AMD EPYC, Intel Xeon).", "r²SCAN relaxation, 128 runs (163 atoms): 87 to 713 s each on 16 vCPUs (AMD EPYC, Intel Xeon).", "HSE06 single point, 4 runs (163 atoms): 634 to 851 s each on 16 vCPUs (AMD EPYC, Intel Xeon)."]}